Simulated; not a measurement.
{"formula": "In2S3", "space_group": "R-3c", "property": "vacancy", "of": {"defect": "In vacancy", "charge": 0}, "method": {"name": "r²SCAN supercell, relaxed in a fixed cell", "program": "dft", "known_error": "In 25 pure metals the vacancy's energy was 0.3 eV from the measured one on average and up to 1.1 eV off, and five vacancies other than O's in compounds with a gap were 0.2 to 1.1 eV too low; no alloy or metallic compound was checked, and of magnetic compounds only two oxides, whose O vacancies were 0.3 and 0.9 eV too high."}, "notes": ["Those differ slightly, which adds to the error of any difference between the runs, and can by itself fail a check.", "It is in a supercell of 60 atoms that repeats every 11.7 Å.", "In the compound the chemical potential of In is at most its element's, and wherever it is lower, the vacancy costs less by as much.", "This functional tends to spread electrons that may really be localised, with a distortion and a deep level, and no starting structure was made to localise a single one.", "Only the neutral defect was calculated, though in a crystal with a gap a charged one may cost less.", "The remaining notes are on the crystal's structure and ground state.", "The measured crystal that matches it was made under high pressure, and may be only metastable at normal pressure.", "A real form can lie above another if it is made at high pressure or temperature. DFT can also misrank two forms, as r²SCAN puts rutile above anatase, and hcp Co above bcc."], "values": {"formation_energy_with_its_atom_put_in_its_element_eV": 4.51, "the_same_with_no_atom_moved_eV": 6.37, "element_as": "tetragonal In (space group I4/mmm)", "change_of_net_moment_muB": null}, "structure": {"cell": {"a": 6.6, "c": 17.729}, "sites": [["In", "12c", 0, 0, 0.1456], ["S", "18e", 0.2996, 0, 0.25]], "relaxed_in": "r²SCAN", "starting_structure": "a measured one from the Crystallography Open Database"}, "ground_state": {"method": "r²SCAN", "program": "dft", "energy_above_hull_meV_per_atom": 21, "magnetic_order": "none"}, "notes_on_the_results": {"notes": ["Relaxing moves the nearest atoms: 6 S by between 1.72 Å inwards and 0.04 Å outwards. That counts only the distance from the site, and the whole move is up to 2.25 Å. The distances that shorten by 0.4 Å or more, to under 3.6 Å, are 1 S–S from 4.02 to 1.98 Å, 1 S–S from 3.58 to 2.71 Å, 1 S–S from 4.02 to 3.03 Å and 1 S–S from 5.21 to 3.32 Å.", "It has no moment in this cell, where both spins share an odd number of electrons equally, though a lone vacancy would have at least one unpaired. A state with 1.0 μB lies 0.20 eV lower in this cell. It was set aside, since it lies higher once each has its estimated correction for band filling. That estimate is rough for such a vacancy, so its moment is unsure. The crystal's gap in r²SCAN is 1.01 eV, and the vacancy leaves 2.0 electrons in it, about 0.7 eV above the valence band, and 1.0 electrons in the conduction band or near it. Electrons or holes crowd the band of so small a cell, and an estimate of that, 0.49 eV, has been taken off the energy. Even so, the vacancy's energy can lie 0.5 eV from a lone one's.", "A learned potential (PET-OMat) gave DFT its first guess. It also pushed the atoms around this vacancy to look for other minima, and the lowest that it reached in that way led DFT to a higher form. Four further starting structures for DFT had a new bond between two of the vacancy's anions. One of those gave the lowest form. Also relaxed: the same site from a pushed guess, 0.05 eV higher, but 0.44 eV lower without our estimates for crowded bands (its largest move is S's 1.16 Å and its shortest new contact is S–S at 2.00 Å); the same site from a starting structure with bonded anions, 0.60 eV higher (its largest move is S's 1.65 Å, its shortest new contact is S–S at 2.03 Å and its highest filled level lies about 0.4 eV above the valence band); the same site from the undistorted crystal, 1.39 eV higher (its largest move is In's 0.28 Å).", "The remaining notes are on the crystal's structure and ground state.", "The crystal lies 21 meV per atom above another structure of this formula, a measured one (COD 4000813) in space group I4_1/amd.", "At its size, the gap in r²SCAN is typically 20 to 40% too narrow, by our tests, and can be under half the real one."]}, "run_times": {"this_property": ["The learned potential PET-OMat, relaxations of a supercell with a vacancy (59 atoms, 1 defect position): 33 s on 16 vCPUs (AMD EPYC).", "r²SCAN relaxation in a fixed cell, 13 runs (8 k-points): from 32 s (60 atoms, 5 steps) to 3.4 min (59 atoms, spin-polarised, 17 steps) on 16 vCPUs (AMD EPYC), summing to 17 min.", "r²SCAN single point, 16 runs (59 atoms): from 21 s (8 k-points) to 1.7 min (18 k-points, spin-polarised) on 16 vCPUs, summing to 12 min.", "r²SCAN single point, 2 runs (10 atoms): 12 s (48 k-points) and 16 s (108 k-points) on 4 vCPUs (AMD EPYC).", "r²SCAN single point, 2 runs (59 atoms, 8 k-points, spin-polarised): 2.1 to 2.3 min each on 16 vCPUs (AMD EPYC).", "Together these used 9.0 vCPU-hours.", "Its runs, timed or not, include those on the perfect crystal, but not any shared ones behind its element's energy."]}}